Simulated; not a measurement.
{"formula": "Mg2ZnS3", "space_group": "Cc", "property": "point defect", "of": {"defect": "N on S's site", "site": ["S", "4a", 0.3795, 0.2439, 0.6211]}, "method": {"name": "HSE06 supercell at one k-point, with the atoms held where r²SCAN left them after a search in PBEsol, and corrected for its size", "program": "VASP 6.6.1, with our DFT code for the band gap and the permittivities, and pydefect 0.10.1 for the correction"}, "notes": ["Charges from +3 to −1 were calculated, in a supercell of 48 atoms whose images lie 10.4 Å apart. There, at one mean-value k-point, away from Γ, VASP relaxed 21 defect structures with PBEsol, and then, with r²SCAN, the best at each charge that the defect held. A relaxation stops, often at its first step in the second functional, once it is predicted to gain under 4 meV more in the first or 8 meV in the second, and that gain is counted. One that runs out of steps may have up to 50 meV left. The size correction (after Kumagai and Oba) uses a static permittivity of 7.0. Of three sites it is on the one that is lowest at a charge of −1, by 0.01 and 0.12 eV in PBEsol. Its other charges were started only there, and on another site its levels may differ.", "Only the nearest neighbours are listed, so longer bonds may be left out.", "The remaining notes are on the crystal's structure and ground state.", "The gap in r²SCAN is typically 20 to 30% too narrow, by our tests."], "caution": "Some of these results are doubtful; see the notes after them.", "structure": {"cell": {"a": 6.821, "b": 11.833, "c": 6.811, "beta": 109.32}, "sites": [["Mg", "4a", 0, 0.0836, 0], ["Mg", "4a", 0.001, 0.2529, 0.5003], ["Zn", "4a", 0.0017, 0.4187, 0.0016], ["S", "4a", 0.3662, 0.4156, 0.1202], ["S", "4a", 0.3795, 0.2439, 0.6211], ["S", "4a", 0.3816, 0.0777, 0.1346]], "relaxed_in": "r²SCAN", "starting_structure": "a calculated one from the Alexandria database"}, "values": {"host_band_gap_eV": 4.1, "stable_charges": [3, 1, 0, -1], "further_charges_may_be_stable": true, "transition_levels": [{"charges": "+3/+1", "above_valence_band_eV": 0.37, "below_conduction_band_eV": 3.72}, {"charges": "+1/0", "above_valence_band_eV": 0.56, "below_conduction_band_eV": 3.54}, {"charges": "0/-1", "above_valence_band_eV": 0.96, "below_conduction_band_eV": 3.13}]}, "ground_state": {"method": "r²SCAN", "program": "our DFT code", "energy_above_hull_meV_per_atom": 31, "magnetic_order": "none"}, "notes_on_the_results": {"notes": ["VASP then ran HSE06 on five of the defect's structures and on the perfect cell, with the atoms held. Those are the states that were stable in r²SCAN or might become so, and the hybrid hasn't tested any other charge. The valence-band top is the perfect cell's highest level, moved by r²SCAN's step from its k-point to the true top, and the gap of 4.1 eV is HSE06's by our DFT code.", "As the Fermi level rises through the gap, the defect's charge goes from +3 to +1, then 0, then −1. (+3/+1) lies 0.37 eV above the valence-band top and 3.72 eV below the conduction-band bottom. It takes more than one electron at once, but there the charge +2 lies 0.07 eV higher, so near that a negative U isn't shown. (+1/0) lies 0.56 eV above the valence-band top and 3.54 eV below the conduction-band bottom. (0/−1) lies 0.96 eV above the valence-band top and 3.13 eV below the conduction-band bottom.", "Counting from the valence-band top, the study from r²SCAN's energies, in the same gap, has (+3/+2) at 0.28 eV; (+2/0) at 0.32 eV; (0/−1) at 1.06 eV.", "At a charge of −1, it has 1 Zn at 1.96 Å and 3 Mg at 2.02 Å, where S had 1 Zn at 2.35 Å and 3 Mg at 2.44 Å. At a charge of 0, with one unpaired electron and 78% of the atoms' spin on one N, it has 1 Zn at 1.99 Å and 3 Mg at 2.12 to 2.16 Å, where S had 1 Zn at 2.35 Å and 3 Mg at 2.44 Å. At a charge of +1, it has 1 S at 1.83 Å, 1 Zn at 1.97 Å and 2 Mg at 2.16 Å, where S had 1 Zn at 2.35 Å and 3 Mg at 2.44 Å (of which 1 Mg is now 4.61 Å away), and lies 1.3 Å off the site, and one Mg atom has moved 0.9 Å away from the defect's site. At a charge of +3, it has 1 S at 1.71 Å, 1 Zn at 2.01 Å and 2 Mg at 2.16 Å, where S had 1 Zn at 2.35 Å and 3 Mg at 2.44 Å (of which 1 Mg is now 3.80 Å away), and lies 0.9 Å off the site, and one S atom has moved 1.9 Å towards the defect's site, and two S have formed a bond of 2.16 Å.", "At a charge of +2, HSE06 leaves a force of 1.0 eV/Å, net of any in the perfect cell, on an atom of a localised state that misses being stable by 0.07 eV, so that state might gain up to some tenths of an eV by relaxing.", "HSE06 often makes so wide a gap too narrow, by a few tenths of an eV or, in the widest, by over 2 eV, so levels may lie further from one edge or both than is given, and one just inside the true gap may be missed."], "on_the_method": {"known_error": "Only two deep acceptors' levels were checked, which were 0.06 and 0.13 eV deeper than measured."}}, "run_times": {"this_property": ["Our DFT code, r²SCAN single point (12 atoms, 36 k-points): 10 s on 4 vCPUs (Intel Xeon Platinum 8488C).", "Our DFT code, HSE06 single point with band energies (12 atoms, 3×3×3 k-mesh, bands at 2 k-points): 57 s on 16 vCPUs (AMD EPYC).", "Our DFT code, r²SCAN single point with band energies (12 atoms, 80 k-points, bands at 4 k-points): 16 s on 4 vCPUs (Intel Xeon 6975P-C).", "Our DFT code, r²SCAN DFPT Γ-point phonons, permittivity and Born charges with their ground state (12 atoms, 36 k-points, further k-points of its own for the field's response): 44 s on 16 vCPUs (AMD EPYC).", "pydefect, finite-size charge corrections, 26 runs: 2 to 5 s each on 4 vCPUs (AMD EPYC), summing to 86 s.", "Its runs, timed or not, include those on the perfect crystal, and the semilocal search for the defect's structures."]}}